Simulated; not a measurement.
{"material": "amorphous ZrO₂ on Si", "family": "amorphous insulators on silicon, germanium and other cubic channels", "design": {"channel": "Si", "host": "Zr", "guest": null, "share": 0.1, "nitrogen": 0}, "what": "one periodic stack of amorphous ZrO₂ and Si(001), with two interfaces", "formula": "Zr37O90Si88", "method": "A stack is periodic, with two abrupt interfaces on Si(001), and has no native oxide, interlayer, hydrogen or fixed charge. The insulator has just enough extra anions to take the electrons of the faces' cut bonds. The insulator was melted and quenched between the faces by the learned potential PET-MAD, with every mass set to 25 u, under restraints that keep the channel whole, its back bonds free of anions, the anions apart and the film unpolarised. Then r²SCAN relaxed it for up to about eight steps at one k-point, with the channel's inner planes held, and lined up the two sides by the potentials at their atoms. The insulator's edges are medians over 6 cells of the glass alone, which PET-MAD quenched and r²SCAN relaxed. They are from PBE0 with 1/ε∞ of exact exchange, in one snapshot of PET-MAD's zero-point and 300 K vibrations. The channel's edges are HSE06's at r²SCAN's lattice, with the valence edge raised as spin–orbit coupling raises r²SCAN's. The code is our DFT code, but for the channel's lattice and spin–orbit shift and the glass's ε∞, which are VASP's.", "check_against_measurements": {"summary": "This method failed its check, against internal photoemission from one group on 12 channels and photoemission from seven groups on silicon. Between channels, a change in the insulator's conduction edge over the channel's valence edge was 0.68 eV off (root mean square), where 0.5 was allowed and predicting no change gives 0.70. A change of insulator was 0.69 eV off for electrons, against 0.64, and 0.87 for holes, against 0.92. Without silica, both were about twice as far off as predicting no change. Against internal photoemission, the conduction edges of insulators other than silica lay 0.5 eV too low on silicon, on average, and 0.5 eV too high on germanium. Barriers for holes were 0.7 eV too high on average, and Al₂O₃'s and HfO₂'s on silicon 0.9 to 2.3 eV too high. Nine of the alloy channels weren't compared, SiGe among them. The channel's gap, which the barrier for electrons subtracts, is unchecked, as are the density, the permittivity and the bonds.", "properties": {}}, "caveats": ["The potential feels no long-range field, and it sets where the ions near the interface end up, and so the interface's dipole. Melting eight pairs again in r²SCAN moved their mean barriers by up to 0.7 eV, and the standard errors leave that out.", "A stack has a gap if r²SCAN gives it over 0.3 eV at its one k-point. The others are averaged in, and the mean is unsound if they are the majority.", "By our own rule, a cell is partly crystallised if its cations' strongest Bragg peak is over half a perfect crystal's. Glassy ones have 0.15 to 0.4 of it, and some lie between.", "The hybrid's gaps of these glasses can miss those of real films by about 2 eV either way. Silica's is 9.9 eV against a measured 8.9 (Afanas'ev and Stesmans, 2000)."], "why_null": "On silicon, melts by this potential put the conduction edges of Al₂O₃, AlN and ZrO₂ 0.9 to 1.7 eV below those from internal photoemission, so such melts' barriers are left null where the cations are mostly Al or mostly Zr.", "against_photoemission": "In this design's mean, the insulator's conduction edge over the channel's valence edge is 0.84 eV below the median of 3 series of measurements (whose values span 1.0 eV), and the barrier for holes is 0.49 eV above the median of 3 series of measurements (whose values span 0.6 eV).", "this_stack": {"electron_barrier_ev": null, "hole_barrier_ev": null, "r2scan_gap_at_one_k_point_ev": 1.268}, "mean_of_all_stacks": {"electron_barrier_ev": null, "hole_barrier_ev": null, "percent_with_a_gap": 100.0}, "partly_crystallised": false, "strongest_bragg_peak_of_the_cations": 0.26, "mean_atom_of_the_channel_faces": {"bonds_to_insulator_anions": 2.0, "bonds_to_insulator_cations": 0.0, "bonds_along_the_face": 0.0, "share_with_under_four_bonds": 0.0}, "largest_force_left_ev_angstrom": 0.073, "quench_ps": 13.8, "structure_from_learned_potential": {"lattice_angstrom": [[10.88, 0.0, 0.0], [0.0, 10.88, 0.0], [0.0, 0.0, 30.51]], "sites_fractional": [["Si", 0.9798, 0.9816, 0.4384], ["Si", 0.2756, 0.2785, 0.4405], ["Si", 0.0131, 0.5257, 0.4462], ["Si", 0.2242, 0.7303, 0.4457], ["Si", 0.5163, 0.0291, 0.4456], ["Si", 0.7305, 0.2368, 0.4477], ["Si", 0.4834, 0.486, 0.4434], ["Si", 0.7796, 0.7742, 0.4496], ["Si", 0.1196, 0.3801, 0.4024], ["Si", 0.3768, 0.1284, 0.3981], ["Si", 0.1243, 0.8711, 0.3987], ["Si", 0.3708, 0.6265, 0.4015], ["Si", 0.6304, 0.3806, 0.4017], ["Si", 0.8652, 0.1257, 0.4001], ["Si", 0.6262, 0.8758, 0.4062], ["Si", 0.8752, 0.6318, 0.4013], ["Si", 0.9986, 0.2494, 0.3579], ["Si", 0.2498, 0.0001, 0.3563], ["Si", 0.9994, 0.7494, 0.3549], ["Si", 0.2483, 0.5001, 0.3565], ["Si", 0.5053, 0.2544, 0.3559], ["Si", 0.7443, 0.9975, 0.3566], ["Si", 0.5013, 0.7519, 0.359], ["Si", 0.7525, 0.5041, 0.3572], ["Si", 0.125, 0.125, 0.312], ["Si", 0.375, 0.375, 0.312], ["Si", 0.125, 0.625, 0.312], ["Si", 0.375, 0.875, 0.312], ["Si", 0.625, 0.125, 0.312], ["Si", 0.875, 0.375, 0.312], ["Si", 0.625, 0.625, 0.312], ["Si", 0.875, 0.875, 0.312], ["Si", 0.0, 0.0, 0.2674], ["Si", 0.25, 0.25, 0.2674], ["Si", 0.0, 0.5, 0.2674], ["Si", 0.25, 0.75, 0.2674], ["Si", 0.5, 0.0, 0.2674], ["Si", 0.75, 0.25, 0.2674], ["Si", 0.5, 0.5, 0.2674], ["Si", 0.75, 0.75, 0.2674], ["Si", 0.125, 0.375, 0.2229], ["Si", 0.375, 0.125, 0.2229], ["Si", 0.125, 0.875, 0.2229], ["Si", 0.375, 0.625, 0.2229], ["Si", 0.625, 0.375, 0.2229], ["Si", 0.875, 0.125, 0.2229], ["Si", 0.625, 0.875, 0.2229], ["Si", 0.875, 0.625, 0.2229], ["Si", 0.0, 0.25, 0.1783], ["Si", 0.25, 0.0, 0.1783], ["Si", 0.0, 0.75, 0.1783], ["Si", 0.25, 0.5, 0.1783], ["Si", 0.5, 0.25, 0.1783], ["Si", 0.75, 0.0, 0.1783], ["Si", 0.5, 0.75, 0.1783], ["Si", 0.75, 0.5, 0.1783], ["Si", 0.125, 0.125, 0.1337], ["Si", 0.375, 0.375, 0.1337], ["Si", 0.125, 0.625, 0.1337], ["Si", 0.375, 0.875, 0.1337], ["Si", 0.625, 0.125, 0.1337], ["Si", 0.875, 0.375, 0.1337], ["Si", 0.625, 0.625, 0.1337], ["Si", 0.875, 0.875, 0.1337], ["Si", 0.0027, 0.9962, 0.0881], ["Si", 0.2485, 0.2508, 0.0894], ["Si", 0.9985, 0.5001, 0.0873], ["Si", 0.2499, 0.7512, 0.0867], ["Si", 0.5001, 0.9994, 0.0869], ["Si", 0.7499, 0.2491, 0.086], ["Si", 0.503, 0.4972, 0.0877], ["Si", 0.7506, 0.7485, 0.0884], ["Si", 0.1232, 0.3722, 0.0435], ["Si", 0.3698, 0.1263, 0.0437], ["Si", 0.1252, 0.874, 0.0395], ["Si", 0.3766, 0.6229, 0.0434], ["Si", 0.6257, 0.3743, 0.0389], ["Si", 0.8774, 0.1184, 0.0427], ["Si", 0.6249, 0.8694, 0.0423], ["Si", 0.873, 0.6242, 0.0416], ["Si", 0.0168, 0.2291, 0.998], ["Si", 0.2269, 0.0284, 0.9961], ["Si", 0.9817, 0.7611, 0.9947], ["Si", 0.2673, 0.4801, 0.9997], ["Si", 0.469, 0.2699, 0.9978], ["Si", 0.7762, 0.9671, 0.9989], ["Si", 0.5179, 0.7259, 0.997], ["Si", 0.7294, 0.525, 0.9936], ["Zr", 0.8875, 0.3964, 0.5453], ["O", 0.4271, 0.9464, 0.595], ["O", 0.4709, 0.1033, 0.7722], ["O", 0.2347, 0.943, 0.7723], ["O", 0.2553, 0.0359, 0.5474], ["O", 0.2517, 0.5154, 0.7339], ["O", 0.4288, 0.6983, 0.5692], ["O", 0.2385, 0.3471, 0.7955], ["O", 0.7128, 0.6815, 0.8308], ["O", 0.4901, 0.598, 0.8244], ["O", 0.3355, 0.2149, 0.8634], ["O", 0.0531, 0.0656, 0.4727], ["Zr", 0.6573, 0.4864, 0.8103], ["O", 0.6635, 0.6213, 0.7425], ["O", 0.2478, 0.6806, 0.7922], ["Zr", 0.2892, 0.1032, 0.8035], ["Zr", 0.2827, 0.6989, 0.7221], ["Zr", 0.8587, 0.3669, 0.9046], ["O", 0.1798, 0.8331, 0.5923], ["Zr", 0.7538, 0.0835, 0.8945], ["O", 0.5243, 0.4822, 0.5867], ["O", 0.9266, 0.7634, 0.5948], ["O", 0.2405, 0.7437, 0.8849], ["O", 0.4962, 0.8705, 0.861], ["O", 0.5945, 0.123, 0.6091], ["Zr", 0.1283, 0.3645, 0.6031], ["O", 0.0391, 0.4308, 0.8851], ["Zr", 0.1174, 0.9938, 0.7233], ["O", 0.6989, 0.7813, 0.6585], ["O", 0.5912, 0.0995, 0.8568], ["O", 0.7436, 0.7298, 0.4989], ["O", 0.8428, 0.2312, 0.5798], ["Zr", 0.567, 0.4689, 0.7034], ["Zr", 0.7007, 0.1463, 0.5519], ["O", 0.4229, 0.4283, 0.6581], ["O", 0.6572, 0.8757, 0.771], ["Zr", 0.6053, 0.9244, 0.6202], ["O", 0.1165, 0.1681, 0.8259], ["O", 0.9751, 0.4634, 0.5982], ["O", 0.1039, 0.1455, 0.6068], ["Zr", 0.2798, 0.0652, 0.6207], ["O", 0.7872, 0.4856, 0.9466], ["O", 0.4505, 0.0097, 0.4936], ["O", 0.4561, 0.7793, 0.9525], ["Zr", 0.5925, 0.7755, 0.7135], ["O", 0.5445, 0.2531, 0.543], ["O", 0.8796, 0.867, 0.9819], ["Zr", 0.5135, 0.1279, 0.7062], ["O", 0.8898, 0.8779, 0.4645], ["O", 0.7354, 0.4013, 0.7484], ["O", 0.7345, 0.5209, 0.6684], ["Zr", 0.6539, 0.0522, 0.7946], ["O", 0.7227, 0.015, 0.9519], ["Zr", 0.3732, 0.578, 0.6216], ["O", 0.943, 0.4784, 0.4893], ["O", 0.2449, 0.2183, 0.4889], ["Zr", 0.8339, 0.2366, 0.7316], ["O", 0.2745, 0.7904, 0.4905], ["Zr", 0.4947, 0.2943, 0.6159], ["Zr", 0.8255, 0.8659, 0.5454], ["Zr", 0.171, 0.8214, 0.8251], ["O", 0.7966, 0.9608, 0.8393], ["O", 0.7597, 0.5359, 0.5654], ["O", 0.2867, 0.9818, 0.9503], ["O", 0.3865, 0.3739, 0.4564], ["Zr", 0.1572, 0.3456, 0.7293], ["O", 0.0206, 0.7104, 0.8517], ["Zr", 0.3154, 0.8426, 0.5521], ["O", 0.7762, 0.2696, 0.4977], ["O", 0.2604, 0.4919, 0.8614], ["O", 0.2361, 0.9769, 0.6734], ["O", 0.7972, 0.4372, 0.8454], ["Zr", 0.9258, 0.084, 0.6245], ["O", 0.2658, 0.9653, 0.8521], ["Zr", 0.3605, 0.8686, 0.9072], ["O", 0.7949, 0.1755, 0.7982], ["O", 0.3703, 0.3786, 0.9847], ["O", 0.8741, 0.1983, 0.6701], ["O", 0.6223, 0.6261, 0.9814], ["O", 0.9143, 0.1602, 0.8782], ["O", 0.3935, 0.1682, 0.6578], ["O", 0.5406, 0.5494, 0.4869], ["O", 0.4396, 0.7743, 0.7542], ["Zr", 0.8558, 0.5478, 0.7219], ["O", 0.9737, 0.3926, 0.7319], ["Zr", 0.5141, 0.2478, 0.886], ["O", 0.2476, 0.4903, 0.5878], ["O", 0.5419, 0.377, 0.8434], ["Zr", 0.5945, 0.6105, 0.5452], ["O", 0.471, 0.6503, 0.6822], ["O", 0.1214, 0.6254, 0.4581], ["O", 0.9433, 0.6442, 0.6701], ["Zr", 0.5491, 0.7646, 0.8146], ["O", 0.5906, 0.2865, 0.6803], ["O", 0.4852, 0.4423, 0.7601], ["Zr", 0.8029, 0.6451, 0.6224], ["O", 0.9975, 0.9494, 0.6638], ["O", 0.7039, 0.2576, 0.9053], ["Zr", 0.8745, 0.7691, 0.8188], ["Zr", 0.34, 0.51, 0.7997], ["O", 0.0267, 0.7006, 0.9486], ["O", 0.4965, 0.2131, 0.9498], ["Zr", 0.0719, 0.778, 0.6468], ["Zr", 0.0898, 0.1205, 0.5328], ["O", 0.6131, 0.1427, 0.455], ["O", 0.3311, 0.2383, 0.5838], ["O", 0.124, 0.797, 0.7151], ["O", 0.9613, 0.0032, 0.5536], ["O", 0.057, 0.3006, 0.5414], ["O", 0.1237, 0.1313, 0.9811], ["O", 0.9523, 0.2872, 0.9556], ["O", 0.687, 0.11, 0.7303], ["O", 0.5388, 0.9518, 0.6824], ["O", 0.977, 0.1154, 0.7484], ["O", 0.6726, 0.7689, 0.578], ["Zr", 0.3901, 0.1658, 0.525], ["Zr", 0.9515, 0.0853, 0.8175], ["O", 0.218, 0.1618, 0.7399], ["O", 0.2137, 0.5305, 0.9535], ["O", 0.1614, 0.3347, 0.6666], ["O", 0.901, 0.6752, 0.7653], ["O", 0.2343, 0.6721, 0.6561], ["Zr", 0.1817, 0.3263, 0.8594], ["Zr", 0.1215, 0.6022, 0.9046], ["O", 0.7078, 0.9886, 0.521], ["O", 0.0096, 0.909, 0.8015], ["O", 0.7758, 0.9841, 0.6017]]}, "structure_after_r2scan": {"lattice_angstrom": [[10.88, 0.0, 0.0], [0.0, 10.88, 0.0], [0.0, 0.0, 30.51]], "sites_fractional": [["Si", 0.979, 0.9806, 0.4393], ["Si", 0.2769, 0.281, 0.4416], ["Si", 0.0168, 0.5288, 0.4479], ["Si", 0.2261, 0.7301, 0.4475], ["Si", 0.5215, 0.0296, 0.4489], ["Si", 0.7353, 0.2348, 0.448], ["Si", 0.4849, 0.4827, 0.4457], ["Si", 0.7797, 0.7756, 0.4514], ["Si", 0.1212, 0.3821, 0.4035], ["Si", 0.3808, 0.13, 0.4006], ["Si", 0.1253, 0.87, 0.4003], ["Si", 0.3715, 0.6241, 0.4036], ["Si", 0.6301, 0.3781, 0.4031], ["Si", 0.8672, 0.1248, 0.4002], ["Si", 0.6256, 0.8754, 0.4077], ["Si", 0.8765, 0.6329, 0.4031], ["Si", 0.0003, 0.2504, 0.3579], ["Si", 0.2515, 0.0008, 0.3575], ["Si", 0.0001, 0.7496, 0.3554], ["Si", 0.2492, 0.5009, 0.3568], ["Si", 0.5056, 0.2538, 0.3561], ["Si", 0.7439, 0.9973, 0.3569], ["Si", 0.5005, 0.7503, 0.3596], ["Si", 0.753, 0.5038, 0.358], ["Si", 0.125, 0.125, 0.312], ["Si", 0.375, 0.375, 0.312], ["Si", 0.125, 0.625, 0.312], ["Si", 0.375, 0.875, 0.312], ["Si", 0.625, 0.125, 0.312], ["Si", 0.875, 0.375, 0.312], ["Si", 0.625, 0.625, 0.312], ["Si", 0.875, 0.875, 0.312], ["Si", 0.0, 0.0, 0.2674], ["Si", 0.25, 0.25, 0.2674], ["Si", 0.0, 0.5, 0.2674], ["Si", 0.25, 0.75, 0.2674], ["Si", 0.5, 0.0, 0.2674], ["Si", 0.75, 0.25, 0.2674], ["Si", 0.5, 0.5, 0.2674], ["Si", 0.75, 0.75, 0.2674], ["Si", 0.125, 0.375, 0.2229], ["Si", 0.375, 0.125, 0.2229], ["Si", 0.125, 0.875, 0.2229], ["Si", 0.375, 0.625, 0.2229], ["Si", 0.625, 0.375, 0.2229], ["Si", 0.875, 0.125, 0.2229], ["Si", 0.625, 0.875, 0.2229], ["Si", 0.875, 0.625, 0.2229], ["Si", 0.0, 0.25, 0.1783], ["Si", 0.25, 0.0, 0.1783], ["Si", 0.0, 0.75, 0.1783], ["Si", 0.25, 0.5, 0.1783], ["Si", 0.5, 0.25, 0.1783], ["Si", 0.75, 0.0, 0.1783], ["Si", 0.5, 0.75, 0.1783], ["Si", 0.75, 0.5, 0.1783], ["Si", 0.125, 0.125, 0.1337], ["Si", 0.375, 0.375, 0.1337], ["Si", 0.125, 0.625, 0.1337], ["Si", 0.375, 0.875, 0.1337], ["Si", 0.625, 0.125, 0.1337], ["Si", 0.875, 0.375, 0.1337], ["Si", 0.625, 0.625, 0.1337], ["Si", 0.875, 0.875, 0.1337], ["Si", 0.0031, 0.9957, 0.0888], ["Si", 0.2491, 0.2505, 0.0898], ["Si", 0.9989, 0.4997, 0.0885], ["Si", 0.2505, 0.7511, 0.0879], ["Si", 0.5007, 0.9992, 0.0878], ["Si", 0.7501, 0.2488, 0.0871], ["Si", 0.5037, 0.4966, 0.0884], ["Si", 0.7509, 0.7485, 0.0891], ["Si", 0.1224, 0.3729, 0.0446], ["Si", 0.372, 0.1253, 0.0446], ["Si", 0.1268, 0.8729, 0.041], ["Si", 0.377, 0.6241, 0.0451], ["Si", 0.627, 0.3729, 0.04], ["Si", 0.8765, 0.1185, 0.0443], ["Si", 0.6252, 0.8706, 0.0434], ["Si", 0.8743, 0.6232, 0.0432], ["Si", 0.0169, 0.2278, 0.0008], ["Si", 0.2278, 0.0274, 0.9989], ["Si", 0.9829, 0.7603, 0.9977], ["Si", 0.268, 0.4815, 0.0029], ["Si", 0.4698, 0.2704, 0.9997], ["Si", 0.7777, 0.9674, 0.001], ["Si", 0.5197, 0.7253, 0.9997], ["Si", 0.7311, 0.5242, 0.9967], ["Zr", 0.8956, 0.3975, 0.5468], ["O", 0.4395, 0.9609, 0.5937], ["O", 0.4755, 0.1016, 0.7728], ["O", 0.232, 0.9486, 0.7752], ["O", 0.2602, 0.042, 0.5462], ["O", 0.2572, 0.5195, 0.7352], ["O", 0.4422, 0.7074, 0.5706], ["O", 0.2368, 0.3562, 0.7971], ["O", 0.7166, 0.6854, 0.8321], ["O", 0.4946, 0.6024, 0.8261], ["O", 0.3415, 0.2194, 0.8636], ["O", 0.0531, 0.0646, 0.4734], ["Zr", 0.6633, 0.4918, 0.8116], ["O", 0.6716, 0.6253, 0.743], ["O", 0.2542, 0.6852, 0.7937], ["Zr", 0.2959, 0.1054, 0.8049], ["Zr", 0.2916, 0.7012, 0.7221], ["Zr", 0.8625, 0.3676, 0.907], ["O", 0.2028, 0.8565, 0.5967], ["Zr", 0.7576, 0.0842, 0.896], ["O", 0.5337, 0.4869, 0.5878], ["O", 0.9417, 0.7595, 0.5944], ["O", 0.2452, 0.7476, 0.8879], ["O", 0.5055, 0.8699, 0.8639], ["O", 0.6184, 0.1308, 0.6095], ["Zr", 0.1406, 0.3635, 0.6034], ["O", 0.045, 0.4309, 0.8888], ["Zr", 0.13, 0.0014, 0.722], ["O", 0.7052, 0.7744, 0.66], ["O", 0.5958, 0.1044, 0.8576], ["O", 0.746, 0.7305, 0.5012], ["O", 0.8428, 0.2306, 0.5797], ["Zr", 0.5744, 0.4705, 0.7044], ["Zr", 0.7014, 0.1538, 0.5478], ["O", 0.4329, 0.4312, 0.6583], ["O", 0.6602, 0.8794, 0.7718], ["Zr", 0.6232, 0.9279, 0.6167], ["O", 0.123, 0.1697, 0.8286], ["O", 0.9851, 0.4599, 0.6004], ["O", 0.1121, 0.1458, 0.6069], ["Zr", 0.288, 0.0625, 0.6202], ["O", 0.7913, 0.4848, 0.9499], ["O", 0.4533, 0.0095, 0.4969], ["O", 0.458, 0.7804, 0.9555], ["Zr", 0.5989, 0.7797, 0.7134], ["O", 0.5471, 0.2589, 0.5444], ["O", 0.8812, 0.8667, 0.9854], ["Zr", 0.5199, 0.1253, 0.7058], ["O", 0.8852, 0.8835, 0.4682], ["O", 0.7425, 0.4053, 0.7506], ["O", 0.7439, 0.5199, 0.6698], ["Zr", 0.6598, 0.0557, 0.7954], ["O", 0.7256, 0.0153, 0.9538], ["Zr", 0.3849, 0.5821, 0.6217], ["O", 0.9478, 0.4829, 0.4917], ["O", 0.2391, 0.2203, 0.4896], ["Zr", 0.8403, 0.2395, 0.7334], ["O", 0.2784, 0.7916, 0.4923], ["Zr", 0.5058, 0.295, 0.6164], ["Zr", 0.8381, 0.8615, 0.5485], ["Zr", 0.1774, 0.8237, 0.8275], ["O", 0.7991, 0.9647, 0.8406], ["O", 0.7681, 0.5326, 0.5675], ["O", 0.2883, 0.9816, 0.953], ["O", 0.3902, 0.3696, 0.4623], ["Zr", 0.1634, 0.3508, 0.7301], ["O", 0.0265, 0.7086, 0.8547], ["Zr", 0.3315, 0.8532, 0.551], ["O", 0.7869, 0.2728, 0.4973], ["O", 0.2656, 0.4962, 0.8632], ["O", 0.2624, 0.99, 0.6779], ["O", 0.8, 0.4426, 0.8484], ["Zr", 0.9317, 0.0903, 0.6251], ["O", 0.2768, 0.9663, 0.854], ["Zr", 0.3668, 0.872, 0.9096], ["O", 0.8015, 0.1801, 0.7999], ["O", 0.3704, 0.3792, 0.9888], ["O", 0.8838, 0.2005, 0.6724], ["O", 0.6235, 0.6246, 0.9846], ["O", 0.9169, 0.163, 0.8796], ["O", 0.407, 0.1698, 0.6557], ["O", 0.5451, 0.5475, 0.4886], ["O", 0.4444, 0.7778, 0.7549], ["Zr", 0.864, 0.5518, 0.7234], ["O", 0.9804, 0.3957, 0.734], ["Zr", 0.5194, 0.2524, 0.887], ["O", 0.2573, 0.4935, 0.5898], ["O", 0.5486, 0.3825, 0.845], ["Zr", 0.6053, 0.6122, 0.5456], ["O", 0.4751, 0.6527, 0.6837], ["O", 0.123, 0.628, 0.4626], ["O", 0.9504, 0.6512, 0.6724], ["Zr", 0.5531, 0.769, 0.8156], ["O", 0.5966, 0.2882, 0.6822], ["O", 0.4907, 0.4481, 0.761], ["Zr", 0.811, 0.6432, 0.624], ["O", 0.0196, 0.957, 0.6639], ["O", 0.7073, 0.2581, 0.9079], ["Zr", 0.8812, 0.7683, 0.8215], ["Zr", 0.3447, 0.515, 0.8012], ["O", 0.0289, 0.6999, 0.9516], ["O", 0.4961, 0.2177, 0.9509], ["Zr", 0.0826, 0.7818, 0.647], ["Zr", 0.0935, 0.1221, 0.5323], ["O", 0.6292, 0.1319, 0.4651], ["O", 0.3366, 0.2404, 0.5836], ["O", 0.1361, 0.8037, 0.7147], ["O", 0.9567, 0.0103, 0.5535], ["O", 0.0633, 0.3014, 0.5428], ["O", 0.1238, 0.1297, 0.9848], ["O", 0.9507, 0.2843, 0.9585], ["O", 0.6924, 0.1149, 0.7321], ["O", 0.5543, 0.9543, 0.6806], ["O", 0.9844, 0.1171, 0.7506], ["O", 0.6907, 0.7595, 0.5814], ["Zr", 0.3906, 0.1747, 0.5239], ["Zr", 0.9578, 0.0878, 0.8191], ["O", 0.2265, 0.1693, 0.7423], ["O", 0.2172, 0.5339, 0.9566], ["O", 0.1682, 0.3346, 0.6673], ["O", 0.9102, 0.6741, 0.7685], ["O", 0.2419, 0.6749, 0.6562], ["Zr", 0.1862, 0.33, 0.8607], ["Zr", 0.1261, 0.6044, 0.907], ["O", 0.6888, 0.9727, 0.5413], ["O", 0.0129, 0.9091, 0.8078], ["O", 0.802, 0.9648, 0.6136]]}, "definitions": "The barrier for holes is the channel's valence edge less the insulator's, and that for electrons is the insulator's conduction edge less the channel's. By our own rule, the glass's valence edge passes over one filled level for every 20 anions, which in oxides usually puts it 0.2 to 0.7 eV under the highest, and with nitrogen can put it further. Its conduction edge passes over up to as many empty levels that are spread over fewer than ten atoms.", "run_times": ["r²SCAN and HSE06 on the channel's crystal in our DFT code (8 atoms): 26 s on 16 vCPUs (Intel Xeon).", "melt, quench and vibrations of the glass with PET-MAD, 6 runs (99 atoms): 888 to 1,535 s each on 4 vCPUs (AMD EPYC, Intel Xeon).", "r²SCAN relaxation of the glass in our DFT code, 6 runs (99 atoms): 70 to 394 s each on 16 vCPUs (AMD EPYC, Intel Xeon).", "levels of the glass in our DFT code, once with HSE06 and twice with dielectric-dependent PBE0, 6 runs (99 atoms): 195 to 486 s each on 16 vCPUs (AMD EPYC, Intel Xeon).", "melt and quench of the insulator on the channel with PET-MAD, 10 runs (215 atoms): 505 to 852 s each on 16 vCPUs (AMD EPYC, Intel Xeon).", "r²SCAN relaxation of the stack in our DFT code, 10 runs (215 atoms): 92 to 251 s each on 16 vCPUs (AMD EPYC, Intel Xeon)."]}